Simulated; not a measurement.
{"material": "Ni₂Si on Cd₂SeTe(001)", "family": "semiconductors under one contact", "design": {"semiconductor": "Cd2SeTe", "face": "(001)", "contact": "Ni2Si"}, "name": "Ni₂Si on Cd₂SeTe(001)", "semiconductor": "Cd2SeTe", "semiconductor_face": "(001)", "contact": "Ni2Si", "contact_structure": "Co₂Si type", "contact_space_group": "Pnma", "spin": "none, so any magnetic order is left out", "terminating_element": null, "segregated_element": null, "method": "Periodic cells of alternating semiconductor and contact, each with two interfaces and its own orientation of the contact, which takes the strain. The learned potential PET-MAD chose each cell's endings and arrangement. Our DFT code then relaxed all but the semiconductor's middle in r²SCAN (PAW, 480 eV). A barrier joins r²SCAN's Fermi level to the bulk's HSE06 band edges through the electrostatic potential in that middle, with spin–orbit coupling in the valence edge. It and the interface energy are means of the cell's two interfaces. The interface energy is against the bulk semiconductor and the strained contact, whose strain energy is the learned potential's, at the chemical potentials given, which are in the middle of any range that is left free, and against the pure element for any added atoms. That with no reservoir has each cell at the potentials that favour it least, of those that the two crystals allow with the difference between the two mixed elements held as given. A relaxation has settled once its forces are under 0.12 eV/Å and the next step promises under 0.03 eV, or once they are under 0.35 eV/Å and two steps have gained under 0.03 eV.", "check_against_measurements": {"summary": "The calculated electron barriers were compared with 84 published values, for cleanly laid metals and a few silicides on 16 semiconductors, and their difference between two semiconductors under one contact was 0.42 eV off (root mean square), or 0.38 eV without two partly finished cases. Diamond, SiC, GaN and ZnO were then set aside, as their barriers had been 0.6 to 1.2 eV off in separate checks of changing the contact, and on the other eleven it was 0.30 eV off, against 0.58 eV for predicting none, with barriers that were 0.16 eV too low on average, and nearly 0.4 eV on ZnS, ZnTe and CdTe. The difference between two contacts on one III–V crystal was worse than predicting none, and so was that between two nitrides or other such compounds on Si or Ge. On Ge, counting a later comparison, six of the seven contacts that were calculated under 0.35 eV measure 0.49 to 0.60. The ordered alloys, InAs, GaSb, AlSb, AlP, BP, BAs, BeTe, CdSe, the polar faces of CdS, compound contacts on any of these but Si and Ge, hole barriers, interface energies and the effect of changing the face are unchecked.", "properties": {"electron barrier": {"bar": "missed, with an error in a change of 0.42 eV, against a bar of 0.40 and 1.50 for predicting no change, once two partly finished cases are counted", "least_change_taken_as_resolved": "0.45 eV"}}, "failed": {"a barrier's change between two contacts on one III–V crystal": "an error in a change of 0.22 eV, against a bar of 0.40 and 0.17 for predicting no change", "a barrier's change between two nitrides or other such compounds on Si or Ge": "an error in a change of 0.36 eV, against a bar of 0.40 and 0.26 for predicting no change"}}, "notes": ["with one cell, the barrier is that of the arrangement found, and another search could give a different one", "every interface is clean and at 0 K; the search lets the outer 3 to 4 Å of each crystal mix, which for a reactive metal can take up most or all of the contact, as that may be only 11 Å thick", "the search is short and can miss the lowest arrangement, and the barriers have no image lowering or band bending", "the k-mesh is shifted to leave out the zone's centre, so states at a band's very edge aren't sampled; a negative barrier means that the Fermi level lies in the band, and its size is rough", "VASP supplied the band edges' small steps from the k-mesh to the true extrema, and the spin–orbit shift", "the two mixed elements' chemical potentials differ as the energies of formation of CdSe and CdTe do, or as nearly as the contact allows", "Cd₂SeTe is an ordered crystal, which stands for the alloy with equal parts", "a parent compound's calculated gap is 0.2 to 0.4 eV too narrow, so this crystal's is probably narrower than the real alloy's"], "caution": "Some of these results are doubtful; see the notes after them.", "electron_barrier_eV": -0.06, "hole_barrier_eV": 1.16, "hse06_band_gap_eV": 1.1, "interface_energy_J_per_m2": 1.37, "interface_energy_with_no_reservoir_J_per_m2": 1.84, "values_are": "means over the cells", "cells_without_a_result": 0, "barrier_standard_error_eV": 0.14, "barrier_standard_error_is": "from the 0.14 eV by which such a contact's cells usually scatter", "chemical_potentials_against_the_elements_eV": {"Cd": -0.55, "Se": -0.95, "Te": -0.55, "Ni": -0.4, "Si": -0.79}, "cells": [{"contact_face": "(100)", "contact_strains_percent": [1.6, -3.8], "area_angstrom2": 101.3, "formula": "Cd41Ni88Se20Si40Te26", "electron_barrier_eV": -0.06, "hole_barrier_eV": 1.16, "interface_energy_J_per_m2": 1.37, "k_mesh": [4, 4, 1], "largest_force_eV_per_angstrom": 0.068, "relaxation_settled": true, "thickest_mixed_layer_angstrom": 0.0, "contact_atoms": 128, "contact_atoms_over_3.6_angstrom_from_the_semiconductors": 83, "structure_from_the_learned_potential": {"lattice_angstrom": [[-9.0, 4.501, 0.0], [-4.5, -9.002, 0.0], [-3.498, -2.922, 40.705]], "species": ["Ni", "Ni", "Ni", "Ni", "Ni", "Ni", "Ni", "Ni", "Ni", "Ni", "Ni", "Ni", "Si", "Si", "Si", "Si", "Si", "Ni", "Ni", "Si", "Si", "Si", "Ni", "Ni", "Ni", "Ni", "Ni", "Ni", "Ni", "Ni", "Ni", "Ni", "Te", "Te", "Te", "Te", "Te", "Te", "Cd", "Cd", "Cd", "Cd", "Cd", "Se", "Se", "Se", "Se", "Se", "Cd", "Cd", "Cd", "Cd", "Cd", "Te", "Te", "Te", "Te", "Te", "Cd", "Cd", "Cd", "Cd", "Cd", "Se", "Se", "Se", "Se", "Se", "Cd", "Cd", "Cd", "Cd", "Cd", "Te", "Te", "Te", "Te", "Te", "Cd", "Cd", "Cd", "Cd", "Cd", "Se", "Se", "Se", "Se", "Se", "Cd", "Cd", "Cd", "Cd", "Cd", "Te", "Te", "Te", "Te", "Te", "Cd", "Cd", "Cd", "Cd", "Cd", "Se", "Se", "Se", "Se", "Se", "Cd", "Cd", "Cd", "Te", "Cd", "Cd", "Cd", "Te", "Te", "Te", "Te", "Ni", "Ni", "Ni", "Ni", "Ni", "Ni", "Ni", "Ni", "Ni", "Ni", "Ni", "Ni", "Si", "Si", "Si", "Si", "Si", "Si", "Si", "Si", "Ni", "Ni", "Ni", "Ni", "Ni", "Ni", "Ni", "Ni", "Ni", "Ni", "Ni", "Ni", "Ni", "Ni", "Ni", "Ni", "Si", "Si", "Si", "Si", "Si", "Si", "Si", "Si", "Ni", "Ni", "Ni", "Ni", "Ni", "Ni", "Ni", "Ni", "Ni", "Ni", "Ni", "Ni", "Ni", "Ni", "Ni", "Ni", "Si", "Si", "Si", "Si", "Si", "Si", "Si", "Si", "Ni", "Ni", "Ni", "Ni", "Ni", "Ni", "Ni", "Ni", "Ni", "Ni", "Ni", "Ni", "Ni", "Ni", "Ni", "Ni", "Si", "Si", "Si", "Si", "Si", "Si", "Si", "Si", "Ni", "Ni", "Ni", "Ni"], "cartesian_positions_angstrom": [[-4.6, -8.743, -15.35], [-5.706, -5.355, -15.281], [-7.998, 1.337, -15.244], [-6.877, -2.026, -15.173], [-2.424, -2.398, -14.835], [-3.666, 0.947, -14.842], [-9.193, -4.662, -14.838], [-10.209, -1.267, -14.8], [-7.08, 3.569, -14.35], [-3.546, -6.565, -14.3], [-4.722, -3.199, -14.117], [-5.952, 0.195, -14.117], [-5.756, -7.3, -14.015], [-9.232, 2.895, -13.971], [-8.06, -0.534, -13.74], [-6.831, -3.93, -13.753], [-5.344, 2.316, -13.678], [-7.539, -6.016, -13.636], [-2.012, -0.316, -13.548], [-10.848, -3.48, -13.56], [-2.99, -4.52, -13.501], [-4.196, -1.058, -13.446], [-9.843, 0.771, -13.44], [-8.678, -2.712, -13.429], [-13.082, -4.016, -12.893], [-7.598, 1.648, -12.756], [-5.188, -5.445, -12.744], [-6.401, -1.924, -12.618], [-2.8, -2.527, -12.395], [-10.707, -1.572, -12.378], [-4.1, 0.999, -12.322], [-9.442, -4.946, -12.294], [-7.159, -6.181, -11.179], [-9.575, 2.028, -11.08], [-3.736, -6.696, -11.015], [-8.569, -2.121, -10.972], [-5.977, 2.137, -10.879], [-4.683, -2.338, -10.772], [-9.074, -4.455, -9.432], [-8.986, 4.412, -9.5], [-4.367, 0.086, -9.422], [-4.583, -4.605, -9.101], [-8.946, 0.068, -9.128], [-11.281, -4.498, -7.886], [-11.257, -0.013, -7.778], [-6.868, -4.517, -7.774], [-6.664, 0.008, -7.794], [-2.177, 0.031, -7.902], [-6.75, 2.25, -6.324], [-11.251, -2.25, -6.324], [-6.75, -6.751, -6.324], [-6.75, -2.25, -6.324], [-2.25, -2.25, -6.324], [-4.5, 2.25, -4.631], [-9.0, -2.25, -4.631], [-4.5, -6.751, -4.631], [-4.5, -2.25, -4.631], [-9.0, 2.25, -4.631], [-9.0, -4.501, -2.94], [-9.0, 0.0, -2.94], [-4.5, -4.501, -2.94], [-4.5, 0.0, -2.94], [0.0, 0.0, -2.94], [-11.251, -4.501, -1.47], [-11.251, 0.0, -1.47], [-6.75, -4.501, -1.47], [-6.75, 0.0, -1.47], [-2.25, 0.0, -1.47], [-6.75, 2.25, 0.0], [-11.251, -2.25, 0.0], [-6.75, -6.751, 0.0], [-6.75, -2.25, 0.0], [-2.25, -2.25, 0.0], [-4.5, 2.25, 1.693], [-9.0, -2.25, 1.693], [-4.5, -6.751, 1.693], [-4.5, -2.25, 1.693], [-9.0, 2.25, 1.693], [-9.0, -4.501, 3.384], [-9.0, 0.0, 3.384], [-4.5, -4.501, 3.384], [-4.5, 0.0, 3.384], [0.0, 0.0, 3.384], [-11.251, -4.501, 4.854], [-11.251, 0.0, 4.854], [-6.75, -4.501, 4.854], [-6.75, 0.0, 4.854], [-2.25, 0.0, 4.854], [-6.75, 2.25, 6.324], [-11.251, -2.25, 6.324], [-6.75, -6.751, 6.324], [-6.75, -2.25, 6.324], [-2.25, -2.25, 6.324], [-4.516, 2.11, 8.004], [-9.008, -2.132, 8.024], [-4.484, -6.823, 8.037], [-4.484, -2.14, 8.029], [-9.01, 2.233, 8.038], [-9.339, -4.518, 9.417], [-4.262, -4.46, 9.536], [-8.988, 4.432, 9.784], [-9.006, 0.073, 9.838], [-4.475, -0.006, 9.915], [-6.791, -4.618, 10.544], [-11.266, -4.686, 11.186], [-6.749, -0.01, 11.387], [-11.228, 0.148, 11.344], [-2.239, -0.102, 11.41], [-7.005, -2.534, 11.979], [-6.694, -6.582, 12.197], [-11.36, -2.332, 12.165], [-8.916, -6.394, 13.951], [-10.6, 0.681, 14.038], [-2.546, -0.585, 14.075], [-6.7, 0.233, 14.105], [-9.1, -2.088, 14.059], [-4.561, -6.757, 14.186], [-8.052, 3.21, 14.269], [-5.42, -3.194, 14.331], [-11.43, -1.549, 15.496], [-10.436, -4.976, 15.48], [-3.352, -2.606, 15.579], [-4.57, 0.726, 15.575], [-4.706, -8.668, 15.862], [-6.938, -1.862, 15.884], [-5.71, -5.218, 15.871], [-8.062, 1.439, 16.017], [-8.206, -6.036, 16.401], [-9.332, -2.728, 16.48], [-2.593, -0.448, 16.677], [-10.442, 0.645, 16.672], [-4.773, -1.197, 16.706], [-3.599, -4.563, 16.76], [-11.512, -3.44, 16.769], [-5.896, 2.173, 16.786], [-6.456, -7.34, 16.868], [-9.816, 2.754, 16.848], [-7.537, -3.982, 16.882], [-8.662, -0.627, 17.036], [-4.303, -6.668, 17.387], [-6.512, 0.088, 17.401], [-5.415, -3.277, 17.397], [-7.682, 3.491, 17.406], [-9.762, -4.733, 17.93], [-10.908, -1.408, 17.969], [-4.165, 0.948, 17.992], [-3.08, -2.498, 18.017], [-6.469, -5.504, 18.335], [-0.801, 0.133, 18.386], [-7.556, -2.152, 18.388], [-8.684, 1.295, 18.432], [-6.284, 2.069, 19.047], [-5.148, -1.314, 19.028], [-11.905, -3.569, 19.043], [-4.037, -4.709, 19.028], [-8.579, -6.188, 19.232], [-2.936, -0.563, 19.184], [-9.688, -2.851, 19.21], [-10.815, 0.537, 19.185], [-5.783, -3.405, 19.65], [-4.678, -6.79, 19.636], [-6.917, -0.032, 19.653], [-8.063, 3.348, 19.654], [-7.946, -4.131, 19.888], [-6.838, -7.495, 19.891], [-9.087, -0.761, 19.874], [-1.233, -1.876, 19.918], [-10.337, -4.916, 20.441], [-4.714, 0.708, 20.44], [-11.468, -1.546, 20.44], [-3.6, -2.686, 20.443], [-5.897, -5.32, 20.91], [-4.78, -8.687, 20.927], [-7.034, -1.944, 20.916], [-8.15, 1.431, 20.923], [-8.281, -6.104, 21.521], [-2.662, -0.471, 21.509], [-9.403, -2.747, 21.512], [-10.528, 0.632, 21.516], [-5.978, 2.162, 21.678], [-4.862, -1.217, 21.652], [-11.603, -3.468, 21.683], [-3.725, -4.6, 21.683], [-7.664, -4.036, 22.179], [-6.539, -7.401, 22.189], [-8.787, -0.662, 22.178], [-0.923, -1.773, 22.202], [-5.478, -3.302, 22.354], [-4.347, -6.672, 22.362], [-6.591, 0.073, 22.352], [-7.716, 3.456, 22.349], [-9.825, -4.761, 22.972], [-4.219, 0.894, 22.93], [-10.962, -1.418, 22.94], [-3.121, -2.49, 22.896], [-6.429, -5.487, 23.426], [-0.76, 0.158, 23.425], [-7.548, -2.133, 23.414], [-8.622, 1.277, 23.396], [-6.27, 2.057, 23.974], [-5.16, -1.308, 23.962], [-11.897, -3.582, 23.982], [-4.041, -4.701, 23.984], [-8.602, -6.219, 24.287], [-2.96, -0.572, 24.157], [-9.737, -2.872, 24.282], [-10.848, 0.551, 24.085], [-5.785, -3.384, 24.672], [-4.627, -6.774, 24.688], [-6.889, -0.032, 24.669], [-7.986, 3.35, 24.68], [-7.986, -4.145, 24.903], [-6.821, -7.502, 24.858], [-9.134, -0.756, 24.754], [-1.196, -1.876, 24.792]]}, "structure_relaxed_in_r2scan": {"lattice_angstrom": [[-9.0, 4.501, 0.0], [-4.5, -9.002, 0.0], [-3.467, -2.916, 40.763]], "species": ["Ni", "Ni", "Ni", "Ni", "Ni", "Ni", "Ni", "Ni", "Ni", "Ni", "Ni", "Ni", "Si", "Si", "Si", "Si", "Si", "Ni", "Ni", "Si", "Si", "Si", "Ni", "Ni", "Ni", "Ni", "Ni", "Ni", "Ni", "Ni", "Ni", "Ni", "Te", "Te", "Te", "Te", "Te", "Te", "Cd", "Cd", "Cd", "Cd", "Cd", "Se", "Se", "Se", "Se", "Se", "Cd", "Cd", "Cd", "Cd", "Cd", "Te", "Te", "Te", "Te", "Te", "Cd", "Cd", "Cd", "Cd", "Cd", "Se", "Se", "Se", "Se", "Se", "Cd", "Cd", "Cd", "Cd", "Cd", "Te", "Te", "Te", "Te", "Te", "Cd", "Cd", "Cd", "Cd", "Cd", "Se", "Se", "Se", "Se", "Se", "Cd", "Cd", "Cd", "Cd", "Cd", "Te", "Te", "Te", "Te", "Te", "Cd", "Cd", "Cd", "Cd", "Cd", "Se", "Se", "Se", "Se", "Se", "Cd", "Cd", "Cd", "Te", "Cd", "Cd", "Cd", "Te", "Te", "Te", "Te", "Ni", "Ni", "Ni", "Ni", "Ni", "Ni", "Ni", "Ni", "Ni", "Ni", "Ni", "Ni", "Si", "Si", "Si", "Si", "Si", "Si", "Si", "Si", "Ni", "Ni", "Ni", "Ni", "Ni", "Ni", "Ni", "Ni", "Ni", "Ni", "Ni", "Ni", "Ni", "Ni", "Ni", "Ni", "Si", "Si", "Si", "Si", "Si", "Si", "Si", "Si", "Ni", "Ni", "Ni", "Ni", "Ni", "Ni", "Ni", "Ni", "Ni", "Ni", "Ni", "Ni", "Ni", "Ni", "Ni", "Ni", "Si", "Si", "Si", "Si", "Si", "Si", "Si", "Si", "Ni", "Ni", "Ni", "Ni", "Ni", "Ni", "Ni", "Ni", "Ni", "Ni", "Ni", "Ni", "Ni", "Ni", "Ni", "Ni", "Si", "Si", "Si", "Si", "Si", "Si", "Si", "Si", "Ni", "Ni", "Ni", "Ni"], "cartesian_positions_angstrom": [[-4.647, -8.775, -15.336], [-5.781, -5.364, -15.295], [-8.074, 1.33, -15.236], [-6.955, -2.023, -15.188], [-2.397, -2.408, -14.846], [-3.617, 0.979, -14.877], [-9.163, -4.621, -14.874], [-10.152, -1.25, -14.817], [-7.053, 3.571, -14.286], [-3.549, -6.535, -14.302], [-4.735, -3.188, -14.134], [-5.944, 0.185, -14.126], [-5.76, -7.286, -13.991], [-9.203, 2.906, -13.877], [-8.059, -0.531, -13.691], [-6.833, -3.899, -13.74], [-5.307, 2.294, -13.753], [-7.559, -5.978, -13.62], [-1.994, -0.317, -13.594], [-10.848, -3.431, -13.597], [-2.986, -4.487, -13.536], [-4.176, -1.054, -13.484], [-9.839, 0.783, -13.403], [-8.683, -2.714, -13.38], [-13.072, -3.969, -12.886], [-7.566, 1.612, -12.738], [-5.192, -5.426, -12.776], [-6.406, -1.902, -12.614], [-2.808, -2.499, -12.392], [-10.728, -1.539, -12.391], [-4.119, 1.016, -12.352], [-9.57, -5.015, -12.344], [-7.14, -6.21, -11.194], [-9.579, 2.0, -11.058], [-3.737, -6.654, -11.007], [-8.609, -2.13, -10.952], [-5.988, 2.105, -10.827], [-4.684, -2.305, -10.763], [-9.056, -4.501, -9.448], [-8.959, 4.419, -9.52], [-4.36, 0.107, -9.386], [-4.571, -4.572, -9.091], [-8.93, 0.068, -9.105], [-11.269, -4.496, -7.859], [-11.25, -0.011, -7.747], [-6.862, -4.515, -7.75], [-6.657, -0.003, -7.75], [-2.154, 0.027, -7.88], [-6.75, 2.25, -6.324], [-11.251, -2.25, -6.324], [-6.75, -6.751, -6.324], [-6.75, -2.25, -6.324], [-2.25, -2.25, -6.324], [-4.5, 2.25, -4.631], [-9.0, -2.25, -4.631], [-4.5, -6.751, -4.631], [-4.5, -2.25, -4.631], [-9.0, 2.25, -4.631], [-9.0, -4.501, -2.94], [-9.0, 0.0, -2.94], [-4.5, -4.501, -2.94], [-4.5, 0.0, -2.94], [0.0, 0.0, -2.94], [-11.251, -4.501, -1.47], [-11.251, 0.0, -1.47], [-6.75, -4.501, -1.47], [-6.75, 0.0, -1.47], [-2.25, 0.0, -1.47], [-6.75, 2.25, 0.0], [-11.251, -2.25, 0.0], [-6.75, -6.751, 0.0], [-6.75, -2.25, 0.0], [-2.25, -2.25, 0.0], [-4.5, 2.25, 1.693], [-9.0, -2.25, 1.693], [-4.5, -6.751, 1.693], [-4.5, -2.25, 1.693], [-9.0, 2.25, 1.693], [-9.0, -4.501, 3.384], [-9.0, 0.0, 3.384], [-4.5, -4.501, 3.384], [-4.5, 0.0, 3.384], [0.0, 0.0, 3.384], [-11.251, -4.501, 4.854], [-11.251, 0.0, 4.854], [-6.75, -4.501, 4.854], [-6.75, 0.0, 4.854], [-2.25, 0.0, 4.854], [-6.75, 2.25, 6.324], [-11.251, -2.25, 6.324], [-6.75, -6.751, 6.324], [-6.75, -2.25, 6.324], [-2.25, -2.25, 6.324], [-4.512, 2.118, 8.0], [-9.001, -2.126, 8.004], [-4.484, -6.813, 8.023], [-4.48, -2.145, 8.018], [-9.006, 2.239, 8.03], [-9.303, -4.503, 9.425], [-4.229, -4.46, 9.546], [-8.983, 4.447, 9.789], [-8.993, 0.069, 9.837], [-4.464, -0.008, 9.912], [-6.754, -4.624, 10.526], [-11.245, -4.662, 11.157], [-6.738, -0.017, 11.342], [-11.209, 0.142, 11.321], [-2.22, -0.126, 11.377], [-7.014, -2.538, 11.974], [-6.696, -6.604, 12.179], [-11.385, -2.329, 12.195], [-8.911, -6.404, 13.926], [-10.571, 0.683, 14.064], [-2.546, -0.54, 14.085], [-6.67, 0.234, 14.105], [-9.067, -2.044, 14.033], [-4.568, -6.755, 14.181], [-8.058, 3.192, 14.229], [-5.421, -3.195, 14.338], [-11.465, -1.568, 15.474], [-10.482, -4.991, 15.468], [-3.36, -2.591, 15.576], [-4.55, 0.703, 15.561], [-4.725, -8.692, 15.83], [-6.994, -1.856, 15.835], [-5.752, -5.229, 15.848], [-8.068, 1.432, 15.997], [-8.232, -6.03, 16.361], [-9.357, -2.725, 16.43], [-2.593, -0.454, 16.693], [-10.457, 0.639, 16.676], [-4.765, -1.19, 16.718], [-3.615, -4.564, 16.729], [-11.513, -3.446, 16.765], [-5.891, 2.163, 16.767], [-6.479, -7.346, 16.812], [-9.822, 2.744, 16.82], [-7.552, -3.979, 16.795], [-8.679, -0.624, 17.023], [-4.316, -6.677, 17.327], [-6.507, 0.081, 17.346], [-5.432, -3.263, 17.323], [-7.678, 3.484, 17.372], [-9.709, -4.726, 17.922], [-10.889, -1.416, 17.959], [-4.136, 0.997, 17.994], [-3.091, -2.508, 18.029], [-6.541, -5.514, 18.304], [-0.835, 0.121, 18.371], [-7.616, -2.189, 18.363], [-8.73, 1.288, 18.426], [-6.299, 2.059, 19.037], [-5.173, -1.313, 19.016], [-11.928, -3.572, 19.03], [-4.064, -4.717, 18.991], [-8.622, -6.196, 19.293], [-2.976, -0.567, 19.192], [-9.735, -2.872, 19.253], [-10.855, 0.524, 19.207], [-5.831, -3.421, 19.539], [-4.733, -6.796, 19.537], [-6.974, -0.05, 19.552], [-8.103, 3.333, 19.582], [-7.969, -4.136, 19.894], [-6.863, -7.498, 19.885], [-9.117, -0.778, 19.862], [-1.264, -1.878, 19.89], [-10.391, -4.93, 20.457], [-4.769, 0.676, 20.466], [-11.535, -1.559, 20.45], [-3.674, -2.706, 20.457], [-5.824, -5.287, 20.896], [-4.702, -8.651, 20.913], [-6.946, -1.923, 20.898], [-8.068, 1.446, 20.915], [-8.247, -6.093, 21.543], [-2.625, -0.461, 21.505], [-9.37, -2.727, 21.52], [-10.496, 0.649, 21.507], [-5.919, 2.175, 21.753], [-4.789, -1.203, 21.773], [-11.542, -3.438, 21.762], [-3.67, -4.569, 21.77], [-7.604, -4.013, 22.124], [-6.475, -7.379, 22.122], [-8.728, -0.635, 22.116], [-0.854, -1.748, 22.12], [-5.444, -3.292, 22.39], [-4.314, -6.653, 22.379], [-6.551, 0.076, 22.376], [-7.675, 3.473, 22.349], [-9.756, -4.729, 23.004], [-4.138, 0.916, 22.972], [-10.893, -1.377, 22.969], [-3.02, -2.468, 22.938], [-6.477, -5.503, 23.444], [-0.808, 0.144, 23.434], [-7.599, -2.149, 23.417], [-8.683, 1.266, 23.408], [-6.282, 2.066, 24.001], [-5.184, -1.323, 24.031], [-11.909, -3.575, 24.004], [-4.054, -4.706, 24.018], [-8.634, -6.223, 24.368], [-3.002, -0.588, 24.264], [-9.774, -2.876, 24.369], [-10.892, 0.533, 24.24], [-5.81, -3.412, 24.675], [-4.656, -6.785, 24.668], [-6.923, -0.02, 24.657], [-8.024, 3.351, 24.634], [-7.994, -4.145, 24.94], [-6.832, -7.502, 24.889], [-9.144, -0.763, 24.785], [-1.214, -1.875, 24.836]]}}], "notes_on_the_results": {"notes": ["in cell 1 the two interfaces together are rich in the semiconductor's anions, as the search could choose among a face's endings and add atoms; a real contact with fewer to draw on could have another barrier", "at electron barriers under 0.14 eV the Fermi level is inside r²SCAN's own conduction band, whose electrons may hold the barrier up", "the search could add or remove atoms at the chemical potentials given, as if from a reservoir, and the interface energy includes what that gained; had the two crystals been their only source, with pure elements left over or the alloy's proportions shifted, the same cells would give 1.84 J/m², or less if those elements reacted in turn", "along (001) this ordered alloy is a stack of pure planes, and the search tried only three of each face's four endings, so which parent compound's layer meets the contact, and a surplus of up to a plane, may come from that limit or from only a slight preference"]}, "run_times": ["structure search with the learned potential PET-MAD (215 atoms): 1,411 s on 16 vCPUs (AMD EPYC).", "r²SCAN relaxation in our DFT code (215 atoms): 262 s on 60 vCPUs (Intel Xeon).", "r²SCAN single point in our DFT code (215 atoms): 2,344 s on 60 vCPUs (Intel Xeon)."]}